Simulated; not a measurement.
{"formula": "CrPd12Sb3", "space_group": "P4/mmm", "property": "altermagnetism and spin splitting", "method": {"name": "r²SCAN", "program": "dft", "known_error": "Its classing of a given order agreed with a second analysis for all 137 antiferromagnets in our tests, so it is as sure as the calculated order and structure."}, "notes": ["In the calculated order, spins are opposed in all of the Cr–Cr pairs at 3.99 Å and in none at 5.65 Å. The real crystal's pattern can be another.", "The values leave out spin–orbit coupling.", "The remaining notes are on the crystal's structure and ground state.", "r²SCAN puts the magnetic metals Cr, Fe and Co too low in energy beside many of their compounds, so one that has been made can seem unstable, most of all where that element is among its competing phases.", "r²SCAN can give a metal moments that are too large, or that the real one lacks, and can choose the wrong order."], "structure": {"cell": {"a": 3.992, "c": 15.974}, "sites": [["Cr", "1a", 0, 0, 0], ["Pd", "1c", 0.5, 0.5, 0], ["Pd", "1d", 0.5, 0.5, 0.5], ["Pd", "2h", 0.5, 0.5, 0.2513], ["Pd", "4i", 0, 0.5, 0.1211], ["Pd", "4i", 0, 0.5, 0.3747], ["Sb", "1b", 0, 0, 0.5], ["Sb", "2g", 0, 0, 0.2389]], "relaxed_in": "r²SCAN", "starting_structure": "a calculated one from the Alexandria database"}, "values": {"is_altermagnet": false, "largest_spin_moment_within_a_sphere_μB": 3.59}, "ground_state": {"method": "r²SCAN", "program": "dft", "energy_above_hull_meV_per_atom": 38, "magnetic_order": "antiferromagnetic"}, "notes_on_the_results": {"notes": ["It isn't an altermagnet, since a translation takes one spin's atoms to the other's, which makes the two spins' bands the same at every k-point. None of the orders that were searched is one."]}}